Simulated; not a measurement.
{"formula": "CsKC2", "space_group": "Pnma", "property": "band gap", "method": {"name": "HSE06, without phonons or spin–orbit coupling, but for the values that name the coupling", "program": "dft", "known_error": "In our tests on crystals other than halides to which it gave 4 to 6 eV, HSE06 missed 14 measured band gaps by 0.4 eV on average, nearly always too narrow, and 28 edges of absorption by as much, either way."}, "notes": ["HSE06's band edges were sought on its k-mesh, at points where the ground state's bands lie at or near their edges, and where its own levels pointed to a narrower gap. So a place that symmetry doesn't fix is usually taken from those bands, and is only rough.", "Coordinates of k are in the reciprocal axes of the conventional cell."], "values": {"band_gap_eV": 4.75, "gap_type": "indirect, but nearly direct", "valence_top_at": "Γ", "conduction_bottom_at": "near k = (0, 0.5, 0.27)", "least_direct_gap_eV": 4.76, "least_direct_gap_at": "near k = (0.04, 0.46, 0.29)", "band_gap_with_spin_orbit_eV": 4.74}, "structure": {"cell": {"a": 8.251, "b": 5.966, "c": 8.858}, "sites": [["Cs", "4c", 0.0155, 0.25, 0.183], ["K", "4c", 0.1392, 0.25, 0.5948], ["C", "8d", 0.2203, 0.6445, 0.4027]], "relaxed_in": "r²SCAN", "starting_structure": "a calculated one from the Materials Project"}, "ground_state": {"method": "r²SCAN", "program": "dft", "energy_above_hull_meV_per_atom": 189, "band_gap_eV": 3.88, "magnetic_order": "none"}, "notes_on_the_results": {"notes": ["The gap with spin–orbit coupling is HSE06's, less the 0.01 eV that the coupling takes from the gap in r²SCAN on this structure."]}, "run_times": {"this_property": ["HSE06 single point with band energies (16 atoms, 16 k-points, bands at 2 k-points): 18 s on 16 vCPUs (AMD EPYC).", "r²SCAN+SOC single point with band energies (16 atoms, 24 k-points, with a search for the band edges over many further k-points): 19 s on 16 vCPUs (AMD EPYC).", "Together these used 9.9 vCPU-minutes.", "Of these, the runs added for a study of the band edges with spin–orbit coupling (methods run: r²SCAN+SOC) used 5.1 vCPU-minutes.", "A calculation may also rest on runs that weren't added for it."]}}